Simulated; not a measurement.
{"formula": "Li3TlMg4F12", "space_group": "Im-3", "property": "orbital make-up of the electronic states", "method": {"name": "r²SCAN, with Löwdin's projections of the states", "program": "our DFT code", "known_error": "In our tests on 61 crystals, our DFT code and VASP agreed within 0.05 eV on a centre and 1 point on a share nine times in ten, but another choice of orbitals often changes a share by 10 to 60% of itself, and typically moves a centre by 0.1 eV, or by 0.3 for an early metal's d and 0.7 for a metal's p."}, "notes": ["Our DFT code projects the states on free atoms' orbitals, made orthogonal by Löwdin's method, and our own script averages over energy, so counts and shares are approximate.", "A shell's centre is the mean energy of the middle 80% of its filled states, over all its element's atoms, and its marks are the means around their 10% and 90% points. Its count includes its share of the bonds, so a formally empty shell has one too.", "What a shell has below the lowest energy that is counted, as in the 2s bands of N, O and F, is left out, so its count can be short.", "Energies are from the valence-band top, and states are counted down to −12 eV, or −17 for Tl 6s. A shell may have gaps between its marks, so its centre is a mean and needn't be a level. Weight in a distant band can pull a mark far out, and the centre too.", "The shares of the highest filled and the lowest empty state are means over any states that are degenerate with them. Those within 0.3 eV can differ, since a flatter band nearby can outweigh that state.", "The rest of the states lies in shells that aren't named, such as most elements' outer s, or in no orbital, as between the atoms. Most metals' empty p shells aren't projected on, so their neighbours' counts and shares take in part of that weight.", "These states are calculated without spin–orbit coupling, which would split Tl 6p.", "The remaining notes are on the crystal's structure and ground state.", "Without spin–orbit coupling, the gap in r²SCAN of a halide of Tl or Pb is typically about 10% too narrow.", "With spin–orbit coupling a gap in r²SCAN is usually too narrow, so it needn't be nearer the real one than the gap without."], "values": {"filled_shells": {"Tl 6s": {"electrons_per_atom": 1.9, "centre_eV": -2.01, "lower_mark_eV": -5.7, "upper_mark_eV": -0.1}, "Tl 6p": {"electrons_per_atom": 0.5, "centre_eV": -4.22, "lower_mark_eV": -4.9, "upper_mark_eV": -3.2}, "F 2p": {"electrons_per_atom": 5.8, "centre_eV": -3.7, "lower_mark_eV": -5.1, "upper_mark_eV": -2.7}}, "shares_within_0.3_eV_of_the_valence_band_top_percent": {"Tl 6s": 58, "F 2p": 39, "the rest": 3}, "shares_within_0.3_eV_of_the_conduction_band_bottom_percent": {"Tl 6p": 52, "F 2p": 8, "Tl 6s": 1, "the rest": 39}, "shares_of_the_highest_filled_state_percent": {"Tl 6s": 58, "F 2p": 41, "the rest": 2}, "shares_of_the_lowest_empty_state_percent": {"Tl 6p": 53, "F 2p": 8, "the rest": 39}}, "structure": {"cell": {"a": 7.569}, "sites": [["Li", "6b", 0, 0.5, 0.5], ["Tl", "2a", 0, 0, 0], ["Mg", "8c", 0.25, 0.25, 0.25], ["F", "24g", 0, 0.1872, 0.3132]], "relaxed_in": "r²SCAN", "starting_structure": "a calculated one from the Alexandria database"}, "ground_state": {"method": "r²SCAN", "program": "our DFT code", "energy_above_hull_meV_per_atom": 55, "magnetic_order": "none"}, "run_times": {"this_property": ["Our DFT code, r²SCAN single point with density of states (20 atoms, 5×5×5 k-mesh, 11×11×11 k-mesh for the density of states): 14 s on 16 vCPUs (Intel Xeon)."]}}